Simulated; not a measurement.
{"formula": "AgZr2S4", "space_group": "Fd-3m", "property": "band gap", "method": {"name": "HSE06, without phonons or spin–orbit coupling", "program": "dft", "known_error": "In our tests HSE06 closed several narrow gaps, of up to 0.3 eV, and an optical one of 0.75 eV. A zero can also be false where the real crystal has a lower symmetry."}, "notes": ["The calculation keeps the crystal's symmetry, so it could miss a gap that needs orbitals or charges to order, or atoms to pair."], "values": {"band_gap_eV": 0.0}, "structure": {"origin_choice": 2, "cell": {"a": 10.723}, "sites": [["Ag", "8a", 0.125, 0.125, 0.125], ["Zr", "16d", 0.5, 0.5, 0.5], ["S", "32e", 0.2587, 0.2587, 0.2587]], "relaxed_in": "r²SCAN", "starting_structure": "a guess, made by putting other elements into another crystal's structure, and relaxing or resizing it with learned potentials"}, "ground_state": {"method": "r²SCAN", "program": "dft", "energy_above_hull_meV_per_atom": 49, "band_gap_eV": 0.0, "magnetic_order": "none"}, "run_times": {"this_property": ["HSE06 single point with band energies (14 atoms, 4×4×4 k-mesh, bands at 1 k-point): 22 s on 16 vCPUs (AMD EPYC).", "HSE06 single point (14 atoms, 4×4×4 k-mesh): 17 s on 16 vCPUs (AMD EPYC).", "Together these used 10 vCPU-minutes."]}}